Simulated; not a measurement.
{"formula": "Ca5MgNi4", "space_group": "C2/m", "property": "relaxed structure and formation energy", "method": {"name": "r²SCAN", "program": "dft", "known_error": "On alloys and other crystals with few anions or none in our tests, it missed measured formation enthalpies by 0.05 eV per atom and volumes by 1.5% on average. Its competing phases and elements may have used any of our builds. Put on one zero, their energies agreed within 0.13 meV per atom in nine of ten, but about one magnetic run in fifty ended in another state."}, "notes": ["A learned potential took the relaxation's first steps, and DFT finished it. No distortion of lower symmetry was looked for, except any that an order of spins or orbitals brings, so the crystal may be unstable against one.", "The hull is built from a list of measured and predicted phases of these elements, in the same method. Most of those were relaxed by a learned potential and then loosely by DFT, which in a few left the potential's cell as it was.", "In our tests the cohesive energies of 22 transition metals missed by 0.4 eV per atom on average, and a compound carries its elements' errors in proportion.", "The states at the Fermi level are averaged over about 0.1 eV.", "A label such as Ca1 counts that element's sites, in the structure's order.", "The formation energy is relative to fcc Ca, hcp Mg and ferromagnetic fcc Ni.", "Our list of phases has no other structure of this formula, so none was compared."], "values": {"formation_energy_eV_per_atom": -0.036, "energy_above_hull_meV_per_atom": 78, "cohesive_energy_eV_per_atom": 3.11, "band_gap_eV": 0.0, "states_at_fermi_level_per_eV_per_atom": 0.68, "unenhanced_sommerfeld_coefficient_mJ_per_K2_per_mol_of_atoms": 1.6, "density_g_per_cm3": 3.04, "volume_Å3_per_atom": 25.1, "magnetic_order": "none", "dimensions_of_bonding": 3, "is_polar": false, "nearest_neighbours_Å": {"Ni–Ni": 2.3, "Mg–Ni": 2.52, "Ca–Ni": 2.8}, "neighbours": {"Ca1": "6 Ni (2 at 3.06 and 4 at 3.08 Å), 2 Mg at 3.77 Å and 6 Ca (4 at 3.86 and 2 at 3.97 Å)", "Ca2": "4 Ni (1 at 2.87, 2 at 2.88 and 1 at 3.14 Å) and 10 Ca at 3.52 to 4.02 Å", "Ca3": "4 Ni (1 at 2.80, 2 at 3.01 and 1 at 3.38 Å), 2 Mg at 3.21 Å and 3 Ca (1 at 3.72 and 2 at 3.78 Å)", "Mg": "6 Ni (2 at 2.52 and 4 at 2.68 Å) and 4 Ca at 3.21 Å", "Ni1": "2 Ni at 2.30 Å, 1 Mg at 2.52 Å and 6 Ca at 2.88 to 3.14 Å", "Ni2": "2 Ni at 2.30 Å (119° apart), 2 Mg at 2.68 Å and 5 Ca at 2.80 to 3.38 Å"}, "shortest_distances_of_other_pairs_Å": {"Mg–Mg": 3.97}, "lowest_mixture_of_other_formulas": [{"formula": "Ca6Ni5", "space_group": "P-1", "share_of_atoms": 0.55, "formation_energy_eV_per_atom": -0.109, "structure_is_from": "our own calculations"}, {"formula": "CaNi", "space_group": "R-3m", "share_of_atoms": 0.3, "formation_energy_eV_per_atom": -0.114, "structure_is_from": "Alexandria"}, {"formula": "CaMg2", "space_group": "P6_3/mmc", "share_of_atoms": 0.15, "formation_energy_eV_per_atom": -0.131, "structure_is_from": "the Materials Project"}], "energy_above_that_mixture_meV_per_atom": 78}, "structure": {"cell": {"a": 18.117, "b": 3.968, "c": 7.54, "beta": 112.17}, "sites": [["Ca", "2a", 0, 0, 0], ["Ca", "4i", 0.3058, 0, 0.903], ["Ca", "4i", 0.3567, 0, 0.4696], ["Mg", "2c", 0, 0, 0.5], ["Ni", "4i", 0.1212, 0, 0.807], ["Ni", "4i", 0.4482, 0, 0.2427]], "relaxed_in": "r²SCAN", "before_relaxation": {"source": "a calculated one from the Alexandria database", "space_group": "C2/m", "cell": {"a": 18.112, "b": 3.984, "c": 7.54, "beta": 111.95}, "sites": [["Ca", "2a", 0, 0, 0], ["Ca", "4i", 0.307, 0, 0.9051], ["Ca", "4i", 0.3555, 0, 0.4677], ["Mg", "2c", 0, 0, 0.5], ["Ni", "4i", 0.1238, 0, 0.8066], ["Ni", "4i", 0.4521, 0, 0.2454]]}}, "notes_on_the_results": {"notes": ["No lower state came from starting with parallel or opposed spins. The relaxation ended with a net 0.22 μB in its cell of 10 atoms, which counts as only a trace, so the final run had no spin."]}, "run_times": {"relaxation_and_ground_state": ["The learned potential PET-OMat, first guess at the structure, which DFT may not use (10 atoms): 12 s on 4 vCPUs (AMD EPYC).", "r²SCAN single point, 4 runs (10 atoms): from 15 s (135 k-points, light settings) to 22 s (36 k-points, spin-polarised) on 4 vCPUs (AMD EPYC), summing to 69 s.", "r²SCAN single point, 9 runs: from 9 s (10 atoms, 405 k-points) to 35 s (10 atoms, 135 k-points, spin-polarised, light settings) on 16 vCPUs (AMD EPYC), summing to 3.1 min.", "r²SCAN relaxation, 3 runs (10 atoms): from 25 s (405 k-points, 4 steps) to 65 s (200 k-points, spin-polarised, 6 steps) on 16 vCPUs (AMD EPYC), summing to 2.5 min.", "r²SCAN single point with band energies (10 atoms, 200 k-points, bands at 254 k-points): 16 s on 16 vCPUs (AMD EPYC).", "Together these used 99 vCPU-minutes."]}}